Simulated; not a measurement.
{"formula": "Mg2Co5ZnB2", "space_group": "P4/mbm", "property": "magnetic ground state among collinear orders", "method": {"name": "r²SCAN", "program": "dft", "known_error": "On metals of V to Ni other than oxides and halides in our tests, it told rightly whether a magnet has a net moment or is an antiferromagnet in 82 of 96, made strong magnets' net moments 14% too large on average, and gave moments to 13 of 22 that have no magnetic order. Its competing phases and elements may have used any of our builds. Put on one zero, their energies agreed within 0.13 meV per atom in nine of ten, but about one magnetic run in fifty ended in another state."}, "notes": ["The moments are spins alone, and a site's is that within a sphere whose radius is about 0.4 of its atom's shortest bond.", "A label such as Co1 counts that element's sites, in the structure's order.", "Moments that are too large can reverse the polarisation's sign, as they do in iron.", "r²SCAN puts the magnetic metals Cr, Fe and Co too low in energy beside many of their compounds, so one that has been made can seem unstable, most of all where that element is among its competing phases.", "In our tests r²SCAN made most magnetic metals' net moments too large, a few by over half. A weak moment can be several times too large, and even a large one may not be real."], "caution": "Some of these results are doubtful; see the notes after them.", "values": {"magnetic_order": "ferrimagnetic", "kind_of_order_is_decided_in_this_method": false, "net_moment_μB_per_formula_unit": 1.12, "magnetisation_T": 0.12, "site_moments_μB": {"Co1": -0.4, "Co2": [1.24, -0.52]}, "spin_polarisation_at_fermi_level_percent": -4, "list_of_orders": [{"order": "spins opposed in none of the Co2–Co2 pairs at 2.59 Å, all at 2.77 Å and all at 2.87 Å (0.6 μB on only 4/5 of the Co)", "energy_meV_per_magnetic_atom": -7.2}, {"order": "spins opposed in all of the Co1–Co2 pairs at 2.50 Å, none of the Co2–Co2 pairs at 2.59 Å, none at 2.77 Å, all at 2.87 Å and all of the Co1–Co1 pairs at 6.18 Å (0.3 to 1.1 μB on only 4/5 of the Co)", "energy_meV_per_magnetic_atom": -5.7}, {"order": "spins opposed in all of the Co1–Co2 pairs at 2.50 Å, none of the Co2–Co2 pairs at 2.59 Å, none at 2.77 Å, all at 2.87 Å and all of the Co1–Co1 pairs at 6.18 Å (0.4 to 1.1 μB on only 4/5 of the Co)", "energy_meV_per_magnetic_atom": -5.7}, {"order": "spins opposed in all of the Co1–Co2 pairs at 2.50 Å, none of the Co2–Co2 pairs at 2.59 Å, none at 2.77 Å, none at 2.87 Å and none of the Co1–Co1 pairs at 6.18 Å (0.3 to 0.6 μB on Co)", "energy_meV_per_magnetic_atom": 0}]}, "structure": {"cell": {"a": 8.774, "c": 2.799}, "sites": [["Mg", "4g", 0.1764, 0.6764, 0], ["Co", "2c", 0, 0.5, 0.5], ["Co", "8j", 0.0684, 0.2221, 0.5], ["Zn", "2a", 0, 0, 0], ["B", "4g", 0.3782, 0.8782, 0]], "relaxed_in": "r²SCAN", "starting_structure": "a calculated one from the Alexandria database"}, "ground_state": {"method": "r²SCAN", "program": "dft", "energy_above_hull_meV_per_atom": 52}, "notes_on_the_results": {"notes": ["By their coarse meshes of k-points, the list's energies can be several meV off.", "The polarisation is averaged over about 0.1 eV, and is negative since it favours the minority spin.", "The magnetic order is undecided, since the lowest states are too close to rank with confidence. One of them has opposed spins and no net moment, and the values are for another. Spins are opposed in all of the Co2–Co2 pairs at 2.60 Å and in none at 2.80 Å.", "This is the lowest state found from 80 collinear starts. The list's distances and energies, per magnetic atom, are from rougher runs with fewer k-points, on the structure relaxed from parallel spins. The order that ends lowest has half of Co1–Co2 at 2.50 Å, all of Co2–Co2 at 2.59 Å, none at 2.77 Å, all at 2.87 Å and none of Co1–Co1 at 6.18 Å opposed. With the two compared states relaxed and with the full k-points, this state lies 16.0 meV per magnetic atom below the state that parallel spins led to. Some spins of a parallel start turned over by themselves, so there is no relaxed parallel state to compare with. The list leaves out further states, from −5.5 up. The atoms that count as magnetic here are 4/5 of the Co.", "In its magnetic order, a distortion strains the crystal by up to 1.7% and shifts atoms by up to 0.10 Å, which is averaged out in the structure that is given."]}}